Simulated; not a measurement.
{"formula": "FeWO4", "space_group": "P2/c", "property": "magnetic order and moments", "units": {"net spin moment": "μB per formula unit", "spin moment of Fe": "μB"}, "notes": ["An atom's calculated moment is the spin within a sphere whose radius is about 0.4 of its shortest bond. That isn't what is measured: in an ionic crystal it leaves out part of the ion's spin, a tenth in one test. So no difference from a measured moment is worked out.", "The measured volume is a single paper's, mostly at room temperature, and other papers' can differ from it by 1 or 2%.", "A ground state's magnetic order is among collinear orders.", "A ground state's net spin moment is of the spins alone.", "A ground state's spin moment of Fe is of the spin within an atomic sphere.", "A hybrid's magnetic order is among a few collinear orders from r²SCAN's search.", "The starting structure is a measured one from the Crystallography Open Database, with 12 atoms in the primitive cell.", "The ground states with a U are in r²SCAN+U (U = 2.5 eV on Fe and 3 eV on W) and PBE+U (U = 3.5 eV on Fe and 6.2 eV on W).", "Each ground state has the lowest of a few collinear magnetic orders, which needn't be the real crystal's.", "A method without structure_from relaxed the crystal itself. Its time sums all of its runs on this crystal, with any search of magnetic orders. A method with structure_from starts from that ground state, whose runs its time leaves out, and so does one with relaxed_again_from, which then relaxes the crystal by its own method. Runs on elements and free atoms, which many crystals share, are mostly left out too. Machines differ, so like runs' times can differ severalfold. K-points are counted before symmetry."], "notes_on_several_methods": [{"methods": ["LDA", "AM05", "BLYP", "PBE", "PBEsol", "revPBE", "optB86b-vdW", "optB88-vdW", "PBE+D3", "rev-vdW-DF2", "revPBE+D3", "rVV10", "vdW-DF-cx", "vdW-DF2", "vdW-DF3-opt2"], "note": "The ground state's runs didn't search the filling of the open d or f shell, so a state of lower energy, perhaps with a gap, may have been missed."}], "caution": "Some of these results are doubtful; see the notes after them.", "calculated": {"the local density approximation": [{"method": "LDA", "program": "our DFT code", "qualified_as": {"net spin moment": "in its own antiferromagnetic order"}, "values": {"magnetic order": "antiferromagnetic", "net spin moment": 0.0, "spin moment of Fe": 3.1}, "vCPU_hours": 1.9, "longest_run": "Our DFT code, LDA relaxation (24 atoms, 150 k-points, spin-polarised, 7 steps): 77 s on 16 vCPUs (AMD EPYC)"}], "GGAs": [{"method": "AM05", "program": "VASP 6.6.1", "qualified_as": {"net spin moment": "in its own antiferromagnetic order"}, "values": {"magnetic order": "antiferromagnetic", "net spin moment": 0.0, "spin moment of Fe": 3.25}}, {"method": "BLYP", "program": "our DFT code", "qualified_as": {"net spin moment": "in its own antiferromagnetic order"}, "values": {"magnetic order": "antiferromagnetic", "net spin moment": 0.0, "spin moment of Fe": 3.33}, "vCPU_hours": 2.8, "longest_run": "Our DFT code, BLYP relaxation (24 atoms, 128 k-points, spin-polarised, 12 steps): 3.7 min on 16 vCPUs (AMD EPYC)"}, {"method": "PBE", "program": "VASP 6.6.1", "qualified_as": {"net spin moment": "in its own antiferromagnetic order"}, "values": {"magnetic order": "antiferromagnetic", "net spin moment": 0.0, "spin moment of Fe": 3.32}}, {"method": "PBE", "program": "our DFT code", "qualified_as": {"net spin moment": "in its own antiferromagnetic order"}, "values": {"magnetic order": "antiferromagnetic", "net spin moment": 0.0, "spin moment of Fe": 3.31}, "vCPU_hours": 2.8, "longest_run": "Our DFT code, PBE relaxation (24 atoms, 144 k-points, spin-polarised, 11 steps): 1.9 min on 16 vCPUs (AMD EPYC)"}, {"method": "PBEsol", "program": "our DFT code", "qualified_as": {"net spin moment": "in its own antiferromagnetic order"}, "values": {"magnetic order": "antiferromagnetic", "net spin moment": 0.0, "spin moment of Fe": 3.23}, "vCPU_hours": 2.9, "longest_run": "Our DFT code, PBEsol relaxation (24 atoms, 150 k-points, spin-polarised, 6 steps): 97 s on 16 vCPUs (Intel Xeon)"}, {"method": "PBEsol", "program": "VASP 6.6.1", "qualified_as": {"net spin moment": "in its own antiferromagnetic order"}, "values": {"magnetic order": "antiferromagnetic", "net spin moment": 0.0, "spin moment of Fe": 3.23}}, {"method": "revPBE", "program": "our DFT code", "qualified_as": {"net spin moment": "in its own antiferromagnetic order"}, "values": {"magnetic order": "antiferromagnetic", "net spin moment": 0.0, "spin moment of Fe": 3.36}, "vCPU_hours": 3.8, "longest_run": "Our DFT code, revPBE relaxation (24 atoms, 144 k-points, spin-polarised, 13 steps): 4.4 min on 16 vCPUs (AMD EPYC)"}, {"method": "RPBE", "program": "our DFT code", "qualified_as": {"net spin moment": "in its own antiferromagnetic order"}, "caution": "Some of these results are doubtful; see the notes after them.", "values": {"magnetic order": "antiferromagnetic", "net spin moment": 0.0, "spin moment of Fe": 3.33}, "vCPU_hours": 6.5, "longest_run": "Our DFT code, RPBE relaxation (24 atoms, 72 k-points, spin-polarised, 10 steps): 3.5 min on 16 vCPUs (Intel Xeon)", "notes_on_the_results": {"notes": ["Its relaxed structure has space group P-1.", "The order that is lowest in the list ends 8.9 meV per Fe above this one. It seems to lack the change of structure that this one has. So that difference may be no coupling of the spins, and the pattern of the opposed spins is in doubt."]}}], "GGAs with dispersion forces": [{"method": "BEEF-vdW", "program": "VASP 6.6.1", "qualified_as": {"net spin moment": "in its own antiferromagnetic order"}, "values": {"magnetic order": "antiferromagnetic", "net spin moment": 0.0, "spin moment of Fe": 3.37}}, {"method": "optB86b-vdW", "program": "VASP 6.6.1", "qualified_as": {"net spin moment": "in its own antiferromagnetic order"}, "values": {"magnetic order": "antiferromagnetic", "net spin moment": 0.0, "spin moment of Fe": 3.27}}, {"method": "optB88-vdW", "program": "VASP 6.6.1", "qualified_as": {"net spin moment": "in its own antiferromagnetic order"}, "values": {"magnetic order": "antiferromagnetic", "net spin moment": 0.0, "spin moment of Fe": 3.28}}, {"method": "PBE+D3", "program": "our DFT code", "qualified_as": {"net spin moment": "in its own antiferromagnetic order"}, "caution": "Some of these results are doubtful; see the notes after them.", "values": {"magnetic order": "antiferromagnetic", "net spin moment": 0.0, "spin moment of Fe": 3.3}, "vCPU_hours": 5.7, "longest_run": "Our DFT code, PBE+D3 relaxation (12 atoms, 300 k-points, spin-polarised, 33 steps): 6.3 min on 16 vCPUs (Intel Xeon)"}, {"method": "rev-vdW-DF2", "program": "VASP 6.6.1", "qualified_as": {"net spin moment": "in its own antiferromagnetic order"}, "values": {"magnetic order": "antiferromagnetic", "net spin moment": 0.0, "spin moment of Fe": 3.27}}, {"method": "revPBE+D3", "program": "our DFT code", "qualified_as": {"net spin moment": "in its own antiferromagnetic order"}, "caution": "Some of these results are doubtful; see the notes after them.", "values": {"magnetic order": "antiferromagnetic", "net spin moment": 0.0, "spin moment of Fe": 3.31}, "vCPU_hours": 3.1, "longest_run": "Our DFT code, revPBE+D3 relaxation (24 atoms, 144 k-points, spin-polarised, 13 steps): 3.0 min on 16 vCPUs (Intel Xeon)"}, {"method": "rVV10", "program": "VASP 6.6.1", "qualified_as": {"net spin moment": "in its own antiferromagnetic order"}, "values": {"magnetic order": "antiferromagnetic", "net spin moment": 0.0, "spin moment of Fe": 3.27}}, {"method": "vdW-DF-cx", "program": "VASP 6.6.1", "qualified_as": {"net spin moment": "in its own antiferromagnetic order"}, "values": {"magnetic order": "antiferromagnetic", "net spin moment": 0.0, "spin moment of Fe": 3.26}}, {"method": "vdW-DF2", "program": "VASP 6.6.1", "qualified_as": {"net spin moment": "in its own antiferromagnetic order"}, "values": {"magnetic order": "antiferromagnetic", "net spin moment": 0.0, "spin moment of Fe": 3.33}}, {"method": "vdW-DF3-opt2", "program": "VASP 6.6.1", "qualified_as": {"net spin moment": "in its own antiferromagnetic order"}, "values": {"magnetic order": "antiferromagnetic", "net spin moment": 0.0, "spin moment of Fe": 3.26}}], "meta-GGAs": [{"method": "LAK", "program": "VASP 6.6.1", "qualified_as": {"net spin moment": "in its own antiferromagnetic order"}, "values": {"magnetic order": "antiferromagnetic", "net spin moment": 0.0, "spin moment of Fe": 3.42}}, {"method": "MS2", "program": "VASP 6.6.1", "values": {"magnetic order": "none", "net spin moment": 0.0, "spin moment of Fe": 0.0}}, {"method": "revTPSS", "program": "VASP 6.6.1", "qualified_as": {"net spin moment": "in its own antiferromagnetic order"}, "values": {"magnetic order": "antiferromagnetic", "net spin moment": 0.0, "spin moment of Fe": 3.28}}, {"method": "r²SCAN", "program": "our DFT code", "qualified_as": {"net spin moment": "in its own antiferromagnetic order"}, "values": {"magnetic order": "antiferromagnetic", "net spin moment": 0.0, "spin moment of Fe": 3.38}, "vCPU_hours": 13, "longest_run": "Our DFT code, r²SCAN relaxation (24 atoms, 160 k-points, spin-polarised, 12 steps): 6.9 min on 16 vCPUs (AMD EPYC)"}, {"method": "r²SCAN", "program": "VASP 6.6.1", "qualified_as": {"net spin moment": "in its own antiferromagnetic order"}, "values": {"magnetic order": "antiferromagnetic", "net spin moment": 0.0, "spin moment of Fe": 3.4}}, {"method": "r²SCAN+D3", "program": "our DFT code", "qualified_as": {"net spin moment": "in its own antiferromagnetic order"}, "caution": "Some of these results are doubtful; see the notes after them.", "values": {"magnetic order": "antiferromagnetic", "net spin moment": 0.0, "spin moment of Fe": 3.37}, "vCPU_hours": 15, "longest_run": "Our DFT code, r²SCAN+D3 relaxation (24 atoms, 160 k-points, spin-polarised, 17 steps): 11 min on 16 vCPUs (AMD EPYC)"}, {"method": "r²SCAN+D4", "program": "our DFT code", "qualified_as": {"net spin moment": "in its own antiferromagnetic order"}, "values": {"magnetic order": "antiferromagnetic", "net spin moment": 0.0, "spin moment of Fe": 3.4}, "vCPU_hours": 14, "longest_run": "Our DFT code, r²SCAN+D4 relaxation (24 atoms, 144 k-points, spin-polarised, 15 steps): 8.3 min on 32 vCPUs (Intel Xeon)"}, {"method": "r²SCAN+rVV10", "program": "our DFT code", "qualified_as": {"net spin moment": "in its own antiferromagnetic order"}, "values": {"magnetic order": "antiferromagnetic", "net spin moment": 0.0, "spin moment of Fe": 3.37}, "vCPU_hours": 14, "longest_run": "Our DFT code, r²SCAN+rVV10 relaxation (24 atoms, 160 k-points, spin-polarised, 27 steps): 16 min on 16 vCPUs (AMD EPYC)"}], "functionals with a Hubbard U": [{"method": "PBE+U", "program": "our DFT code", "qualified_as": {"net spin moment": "in its own antiferromagnetic order"}, "values": {"magnetic order": "antiferromagnetic", "net spin moment": 0.0, "spin moment of Fe": 3.43}, "vCPU_hours": 1.5, "longest_run": "Our DFT code, PBE+U single point (12 atoms, 72 k-points, spin-polarised): 2.5 min on 4 vCPUs (Intel Xeon)"}, {"method": "r²SCAN+U", "program": "our DFT code", "qualified_as": {"net spin moment": "in its own antiferromagnetic order"}, "values": {"magnetic order": "antiferromagnetic", "net spin moment": 0.0, "spin moment of Fe": 3.45}, "vCPU_hours": 2.1, "longest_run": "Our DFT code, r²SCAN+U single point (12 atoms, 72 k-points, spin-polarised): 3.4 min on 4 vCPUs (Intel Xeon)"}, {"method": "PBEsol with its own U and V", "program": "our DFT code", "structure_from": "r²SCAN+U", "calculation": "linear response for U and V", "magnetic_order_of_its_ground_state": "antiferromagnetic", "values": {"spin moment of Fe": 3.45}, "vCPU_hours": 4.8, "longest_run": "Our DFT code, PBEsol+U+V self-consistent Hubbard parameters by DFPT with ground states and bands (24 atoms, 8 k-points, 4-point q-mesh, spin-polarised): 8.9 min on 32 vCPUs (Intel Xeon)"}, {"method": "r²SCAN with its own U and V", "program": "our DFT code", "structure_from": "r²SCAN+U", "calculation": "linear response for U and V in r²SCAN", "magnetic_order_of_its_ground_state": "antiferromagnetic", "values": {"spin moment of Fe": 3.5}, "vCPU_hours": 173, "longest_run": "Our DFT code, r²SCAN+U+V self-consistent Hubbard parameters by finite-difference linear response in the cell and a supercell, with ground states and bands (192 atoms, 2 k-points, spin-polarised): 2.9 h on 60 vCPUs (AMD EPYC)"}], "hybrid functionals": [{"method": "B3LYP", "program": "our DFT code", "qualified_as": {"net spin moment": "in its own antiferromagnetic order"}, "values": {"magnetic order": "antiferromagnetic", "net spin moment": 0.0, "spin moment of Fe": 3.4}, "vCPU_hours": 101, "longest_run": "Our DFT code, B3LYP relaxation (24 atoms, 32 k-points, spin-polarised, 13 steps): 2.2 h on 16 vCPUs (AMD EPYC)"}, {"method": "HSE06", "program": "our DFT code", "qualified_as": {"net spin moment": "in its own antiferromagnetic order"}, "values": {"magnetic order": "antiferromagnetic", "net spin moment": 0.0, "spin moment of Fe": 3.43}, "vCPU_hours": 105, "longest_run": "Our DFT code, HSE06 relaxation (24 atoms, 32 k-points, spin-polarised, 14 steps): 2.9 h on 16 vCPUs (AMD EPYC)"}, {"method": "HSE06+D3", "program": "our DFT code", "qualified_as": {"net spin moment": "in its own antiferromagnetic order"}, "caution": "Some of these results are doubtful; see the notes after them.", "values": {"magnetic order": "antiferromagnetic", "net spin moment": 0.0, "spin moment of Fe": 3.41}, "vCPU_hours": 230, "longest_run": "Our DFT code, HSE06+D3 relaxation (24 atoms, 32 k-points, spin-polarised, 25 steps): 8.0 h on 16 vCPUs (Intel Xeon)"}, {"method": "HSEsol", "program": "our DFT code", "qualified_as": {"net spin moment": "in its own antiferromagnetic order"}, "values": {"magnetic order": "antiferromagnetic", "net spin moment": 0.0, "spin moment of Fe": 3.41}, "vCPU_hours": 77, "longest_run": "Our DFT code, HSEsol relaxation (24 atoms, 32 k-points, spin-polarised, 8 steps): 1.7 h on 16 vCPUs (AMD EPYC)"}, {"method": "PBE0", "program": "our DFT code", "qualified_as": {"net spin moment": "in its own antiferromagnetic order"}, "values": {"magnetic order": "antiferromagnetic", "net spin moment": 0.0, "spin moment of Fe": 3.42}, "vCPU_hours": 107, "longest_run": "Our DFT code, PBE0 relaxation (24 atoms, 32 k-points, spin-polarised, 11 steps): 2.3 h on 16 vCPUs (AMD EPYC)"}, {"method": "r²SCAN0", "program": "our DFT code", "qualified_as": {"net spin moment": "in its own antiferromagnetic order"}, "values": {"magnetic order": "antiferromagnetic", "net spin moment": 0.0, "spin moment of Fe": 3.46}, "vCPU_hours": 134, "longest_run": "Our DFT code, r²SCAN0 relaxation (24 atoms, 32 k-points, spin-polarised, 13 steps): 2.9 h on 16 vCPUs (AMD EPYC)"}, {"method": "r²SCANh", "program": "our DFT code", "qualified_as": {"net spin moment": "in its own antiferromagnetic order"}, "values": {"magnetic order": "antiferromagnetic", "net spin moment": 0.0, "spin moment of Fe": 3.41}, "vCPU_hours": 81, "longest_run": "Our DFT code, r²SCANh relaxation (24 atoms, 32 k-points, spin-polarised, 14 steps): 96 min on 16 vCPUs (AMD EPYC)"}]}, "without_a_value": [{"methods": ["r²SCAN in ABINIT"], "why": "It gave no result. Our own script stopped ABINIT's run of band energies, because its log had been silent for 30 minutes. But ABINIT logs only the first k-point of such a run, so it was probably still working. That is listed as an error, though the stop was ours."}, {"methods": ["SCAN in VASP"], "why": "Our set-up doesn't run it."}, {"methods": ["r²SCAN-L in VASP"], "why": "Our set-up doesn't run it."}, {"methods": ["OFR2 in VASP"], "why": "Our set-up doesn't run it."}], "notes_on_the_results": {"notes_on_several_methods": [{"methods": ["PBE+D3", "revPBE+D3", "r²SCAN+D3", "HSE06+D3"], "note": "D3's coefficients change steeply with this crystal's size, which may have given it a false cell, energy, modulus or magnetic order."}]}}